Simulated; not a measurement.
{"formula": "Ag2Cd3Cl8", "space_group": "C2/m", "property": "Bader charges", "method": {"name": "r²SCAN+rVV10, with Bader's analysis of the density", "program": "our DFT code", "known_error": "In our tests on over 100 crystals, our DFT code's and VASP's mean charges of an element differed by 0.01 e in the median, and by about 0.3 e at most, in perchlorates, where our DFT code's match a calculation with all the electrons."}, "notes": ["A Bader charge is not an oxidation state: in a salt it's usually smaller, and in an alloy it also counts how the atoms share the space.", "Our own script averages the atoms' charges, and gives any maximum of the density on a bond between two like atoms of a non-metal or metalloid to those atoms.", "The remaining notes are on the crystal's structure and ground state.", "r²SCAN+rVV10 puts Cu's and Ag's filled d levels too high, so such a compound's gap is typically 1 to 2 eV too narrow, and can close."], "values": {"mean_charges_e": {"Ag": 0.58, "Cd": 1.22, "Cl": -0.6}, "mean_basin_volumes_Å3": {"Ag": 21.3, "Cd": 16.0, "Cl": 27.9}}, "structure": {"cell": {"a": 12.588, "b": 7.905, "c": 6.826, "beta": 112.28}, "sites": [["Ag", "4i", 0.3727, 0, 0.9148], ["Cd", "2a", 0, 0, 0], ["Cd", "4h", 0, 0.2515, 0.5], ["Cl", "4i", 0.1251, 0, 0.7531], ["Cl", "4i", 0.3709, 0, 0.2818], ["Cl", "8j", 0.1214, 0.2263, 0.2675]], "relaxed_in": "r²SCAN+rVV10", "starting_structure": "a calculated one from the Alexandria database"}, "ground_state": {"method": "r²SCAN+rVV10", "program": "our DFT code", "energy_above_hull_meV_per_atom": 16, "magnetic_order": "none"}, "run_times": {"this_property": ["Our DFT code, r²SCAN+rVV10 single point with Bader charges (13 atoms, 144 k-points): 13 s on 16 vCPUs (Intel Xeon)."]}}